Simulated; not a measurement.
{"formula": "CuInTiSe3", "space_group": "P2_1/m", "property": "optical response and colour of a metal", "method": {"name": "r²SCAN", "program": "dft", "known_error": "In our tests on 21 metals, its reflectance near 633 nm missed the measured one by 4 percentage points in the median, but by 19 to 28 in copper, TiN and AuAl₂, and in an earlier test by 38 in VN."}, "notes": ["The spectrum is that of independent particles, without local fields or spin–orbit coupling. The free electrons' damping isn't calculated, but taken as 0.1 eV. The transitions between bands are smeared by 0.1 eV, and their lifetimes, which would smooth peaks and dips, are left out.", "A reflectance is a flat surface's at normal incidence, and the colour is that of its mirror reflection in daylight. They and ε are means over polarisations. The film is free-standing and has that mean ε, and the sunlight is AM1.5G. The sphere is far smaller than the wavelength, and a value for a range is a mean over photon energy.", "The remaining notes are on the crystal's structure and ground state.", "r²SCAN puts Cu's and Ag's filled d levels too high, so such a compound's gap is typically 0.6 to 1.1 eV too narrow, and can close."], "caution": "Some of these results are doubtful; see the notes after them.", "structure": {"cell": {"a": 8.311, "b": 3.734, "c": 9.339, "beta": 111.21}, "sites": [["Cu", "2e", 0.0787, 0.25, 0.101], ["In", "2e", 0.2413, 0.25, 0.7532], ["Ti", "2e", 0.6966, 0.25, 0.668], ["Se", "2e", 0.1033, 0.25, 0.364], ["Se", "2e", 0.5367, 0.25, 0.3645], ["Se", "2e", 0.7611, 0.25, 0.9497]], "relaxed_in": "r²SCAN", "starting_structure": "a calculated one from the Alexandria database"}, "values": {"unscreened_plasma_energy_of_free_electrons_eV": null, "polarisation_of_plasmon_and_onset": "none, as they are those of the mean ε", "lowest_plasmon_eV": null, "interband_onset_eV": null, "reflectance_percent": {"450 nm": 39, "550 nm": 43, "633 nm": 43, "650 nm": 43}, "permittivity_at_633_nm": {"ε1": 11, "ε2": 14}, "interband_ε2": {"0.5 eV": 5.0, "0.75 eV": 6.2, "1 eV": 8.1, "1.25 eV": 7.6, "1.5 eV": 12, "2 eV": 14, "3 eV": 10, "5 eV": 9.0}, "colour_CIELAB": {"L*": 71, "a*": 0, "b*": 4, "C*": 4}, "sunlight_absorbed_by_an_opaque_piece_percent": 59, "daylight_through_a_10_nm_film_percent": 31, "width_of_hyperbolic_range_eV": 0.0, "absorption_of_a_small_sphere_in_water_um2_per_um3": {"400 to 700 nm": 13, "700 to 1350 nm": 2.9}, "mean_interband_ε2_from_800_to_2500_nm": 7.7}, "ground_state": {"method": "r²SCAN", "program": "dft", "energy_above_hull_meV_per_atom": 70, "magnetic_order": "none"}, "notes_on_the_results": {"notes": ["In this method it is a semimetal, whose few free carriers depend on how the Fermi level is smeared. Their plasma energy comes out about 0.2 eV, which is too rough to count as a value, and the plasmon gets none either.", "Up to 8 eV, the mean ε₂ of the transitions between bands has a local peak of 14 at 1.8 eV. It is already over 1 at 0.3 eV, the lowest energy that is looked at, so no onset is given.", "At 633 nm, depending on the polarisation, the reflectance runs from 39 to 47%, a contrast of 8 points.", "The absorption of a small sphere of it in water has no strong, clear peak between 0.5 and 5 eV, but rises to 54 μm² per μm³ by 5 eV. The sphere's plasmon needs ε₁ near −3.5 and a small ε₂.", "From 7.07 eV to 8 eV, the highest that is looked at, ε₁ is negative for one polarisation and positive for another, and that is the widest of several such stretches. But to count as hyperbolic it has to be larger in size than ε₂ in both, and no such range is 0.05 eV wide. Within that stretch it comes nearest at 7.80 eV, where ε is −1.4 + 3.1i at 21° from a and 0.62 + 3.8i at 43° from c."]}, "run_times": {"this_property": ["r²SCAN single point with independent-particle optics (12 atoms, 240 k-points, 87 empty bands): 66 min on 16 vCPUs (AMD EPYC)."]}}